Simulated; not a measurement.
{"formula": "NH4CoPO4·H2O", "space_group": "Pmn2_1", "property": "magnetic ordering temperature, exchange couplings and magnons", "method": {"name": "r²SCAN+U+rVV10 (U = 2.3 eV on Co) fit to collinear orders' energies, with a classical Monte Carlo", "program": "The DFT code and UppASD 6.0.2", "known_error": "On oxides and fluorides with a U it was mostly too low, and came within a quarter of the measured ordering temperature for 7 of 9 in our first test but only 1 of 11 in a second, where it gave 0.1 to 2 times the measured one, and it was far too high for a ferromagnetic iodide."}, "notes": ["These values belong to the calculated collinear order, which may well not be the real one, and another order would have others.", "The couplings are from the energies of collinear orders, with the relaxed crystal held. 16 runs were made, in cells of up to 56 atoms. The k-meshes have 18 to 36 points.", "The Curie–Weiss temperature is much rougher than an ordering temperature, and can have the wrong sign where couplings compete.", "A coupling's neighbours are the number of such pairs that an atom of its first site has, on average.", "With the same couplings, quantum spins S would have mean-field and Curie–Weiss temperatures (S + 1)/S times as large as these classical ones.", "With a U the couplings and magnons may still be too strong. Classical spins order too low, which can hide that in the temperature.", "The remaining notes are on the crystal's structure and ground state.", "In our tests on oxides, the gap in r²SCAN with a U missed measured ones by 0.5 eV on average, and was about as often too wide as too narrow.", "r²SCAN+U+rVV10 can choose the wrong magnetic order, or give one to a crystal that really has none."], "caution": "Some of these results are doubtful; see the notes after them.", "structure": {"cell": {"a": 5.592, "b": 8.73, "c": 4.752}, "sites": [["N", "2a", 0, 0.0269, 0], ["H", "2a", 0, 0.9615, 0.1844], ["H", "2a", 0, 0.9555, 0.8238], ["H", "4b", 0.1389, 0.3103, 0.4373], ["H", "4b", 0.1518, 0.0932, 0.9952], ["Co", "2a", 0, 0.4741, 0.8649], ["P", "2a", 0, 0.6929, 0.4379], ["O", "2a", 0, 0.2953, 0.5592], ["O", "2a", 0, 0.6656, 0.123], ["O", "2a", 0, 0.8662, 0.4977], ["O", "4b", 0.2199, 0.6169, 0.5856]], "relaxed_in": "r²SCAN+U+rVV10 (U = 2.3 eV on Co)", "starting_structure": "a measured one from the Crystallography Open Database"}, "values": {"neel_temperature_K": 3.4, "mean_field_temperature_K": 20, "curie_weiss_temperature_K": -35, "model_keeps_the_order": true, "magnon_bandwidth_meV": null, "mean_spins_with_what_they_induce_μB": {"Co": 3.0}, "chief_couplings": [{"pair": "Co–Co", "distance_Å": 3.7, "neighbours": 4, "spins": "opposed", "J_meV": -1.75}, {"pair": "Co–Co", "distance_Å": 4.75, "neighbours": 2, "spins": "parallel", "J_meV": 0.01}, {"pair": "Co–Co", "distance_Å": 5.59, "neighbours": 2, "spins": "parallel", "J_meV": -0.98}, {"pair": "Co–Co", "distance_Å": 7.34, "neighbours": 4, "spins": "parallel", "J_meV": 0.0}]}, "ground_state": {"method": "r²SCAN+U+rVV10", "program": "dft", "energy_above_hull_meV_per_atom": 0, "magnetic_order": "antiferromagnetic"}, "notes_on_the_results": {"notes": ["They are fitted to E = −Σ J e·e over pairs of unit vectors, so a positive J favours parallel spins. There are 5 couplings, out to 8.7 Å, which take in those of longer bonds. Of the couplings, 1 is too small to tell from none, and taken as none. The fit misses the energies by 0.00 meV per spin, where those energies span 7.0 meV per spin.", "All of one atom's couplings add up to: Co +5.07 meV. In such a sum each counts as positive where it favours this order. In the model, parallel spins lie 7.0 meV per spin above this order, with the structure held.", "Cooled in UppASD, the model ends in a spiral or canted state, 0.02 meV per spin below this order. That gain is only 0.9% of the cooled state's energy. In that state the Co–Co pairs at 3.70 Å that are opposed in this order have a mean cosine of −0.90, and the Co–Co pairs at 5.59 Å that are parallel in this order have a mean cosine of +0.62. That is so near to this order that it counts as the same.", "In one direction its order has next to no stiffness, since its layers or chains are hardly coupled or since couplings cancel, and a lone layer or chain of such spins never quite orders. So the Monte Carlo's figure is only an estimate: the temperature at which the order spreads across the finite sample that was simulated, or across one of its layers. Whether and where the real crystal orders would depend on its anisotropy and on quantum fluctuations, which are left out.", "Since this order isn't stable in the model, it has no magnons."]}, "run_times": {"this_property": ["r²SCAN+U+rVV10 single point, 15 runs (spin-polarised): from 10 s (28 atoms, 36 k-points) to 28 s (56 atoms, 3×3×3 k-mesh) on 16 vCPUs, summing to 5.0 min.", "r²SCAN+U+rVV10 single point (28 atoms, 36 k-points, spin-polarised): 24 s on 4 vCPUs (AMD EPYC).", "UppASD, classical Heisenberg Monte Carlo temperature scan with the model's ground state (2 spins and 12 couplings per cell, supercells of some thousands of spins): 51 s on 16 vCPUs (AMD EPYC).", "Together these used 95 vCPU-minutes."]}}